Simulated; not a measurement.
{"fragment": "CHC", "formula": "C2H", "face": "Mo(111)", "about": "Part of a network of reactions for the thermal atomic layer deposition of Mo on itself. The slab was cut from the crystal at rev-vdW-DF2's lattice (a = 3.149 Å), and is 9.7 Å thick, with its lowest 50% of atoms held. In rev-vdW-DF2 its surface energy is 8% above that of the lowest face that was tried, (110). In rev-vdW-DF2's tests of this slab with Cl, CO and an adatom, a finer k-mesh than the energies' moved an energy of adsorption by up to 0.03 eV (1.5%), a wider cell (where the site was the same) by 0.010 eV (0.6%), and more held layers by 0.06 eV (3.7%), where the percentages are of those energies' mean size.", "method": "Plane-wave PAW DFT. rev-vdW-DF2 made the structures and vibrations, from starts that learned potentials proposed, and r²SCAN+rVV10, optB88-vdW and RPBE are single points on those structures. optB88-vdW is close kin to rev-vdW-DF2, so their agreement shows little, and RPBE has no dispersion, so it binds large fragments too weakly. A star marks what is adsorbed. Each fragment is alone in its cell on a clean face, where a film that grows is crowded and rough. Energies are electronic, with no zero-point energy unless they say so. The slab is Mo84, with its lowest 42 atoms held, in a cell of 1.20 nm² by 25 Å, with a dipole correction. Its k-mesh is 2×2 shifted for structures and 3×3 shifted for energies, which are extrapolated from a Gaussian smearing of 0.2 eV. Each energy had a search for lower electronic states. rev-vdW-DF2's also tested for a magnet, and the other methods have spin only where it found one. Free molecules and solids were relaxed in rev-vdW-DF2 too, in cells and meshes of their own, and each method has one cutoff for them and the slab. Atoms count as bonded within 1.22 times the sum of their covalent radii plus 0.1 Å, and hollows of different stacking aren't told apart. Wavenumbers are with the slab held still, so by the reduced mass the stretch of a bond to one of its atoms is too low, by up to about half where that atom is much the lighter.", "search": "The learned potential PET-MAD relaxed 40 starts, which were made by docking it at random sites. It then tried 16 changes to the lowest. Another learned potential relaxed 96 more starts. DFT relaxed 2 of the proposed structures.", "known_errors": ["Against 9 binding energies of H, O and small molecules on Ru, Rh and Ir, derived from measurements, the mean absolute error was 0.33 eV (29% of the mean size) in rev-vdW-DF2, 0.49 (43%) in r²SCAN+rVV10, 0.33 (29%) in optB88-vdW and 0.29 (25%) in RPBE. In rev-vdW-DF2, all of them were too strong. RPBE's error is mostly that of NH₃ and two alkanes, which it binds too weakly or not at all. In rev-vdW-DF2, 7 differences between them of over 0.2 eV (0.61 on average) were 25% off, and 100% had the right sign. So rev-vdW-DF2 missed our pass mark (0.2 eV and 25%, with differences under 50% off and 85% right in sign). Trends between faces are barely tested. No measured case had a halogen, a precursor or a large ligand, or was on Mo or a compound.", "A random 75 early fragments were searched again, about three times as hard and from another seed. In rev-vdW-DF2 that found a state over 0.1 eV lower (3% of a mean formation energy) in 6 of them, by at most 0.8 eV. The larger ones among them had had about 50 to 65 starts on PET-MAD, where later ones have 112."], "formation_energy_eV": {"reaction": "2 CH4(g) → CHC* + 3.5 H2(g)", "rev-vdW-DF2": 1.26, "r²SCAN+rVV10": 1.42, "optB88-vdW": 1.42, "RPBE": 2.07, "range": "0.81 eV, 53% of their mean size (0.16 eV without RPBE)", "signs": "agree"}, "in_rev-vdW-DF2": {"bonded": "C to 4 Mo (×2)", "bonds_to_the_slab_Å": {"C1–Mo(s)": [2.15, 2.18, 2.22, 2.22], "C2–Mo(s)": [2.27, 2.27, 2.3, 2.38]}, "own_bonds_Å": {"C1–C2": 1.45, "C2–H3": 1.14}, "bader_charge_e": -1.57, "bader_charges_e": {"C1": -0.89, "C2": -0.67, "H3": -0.01}, "work_function_eV": {"clean": 4.27, "with_it": 4.25}, "d_band_centre_of_the_bonded_atoms_when_clean_eV": -0.16, "largest_move_of_a_slab_atom_Å": 0.15, "wavenumbers_cm-1": "339 352 403 440 481 679 956 1078 2543", "structure_Å": "C1 0.00 0.00 0.48; C2 -1.34 -0.54 0.65; H3 -1.48 -1.23 1.54; Mo(s) -0.58 -0.75 -1.48; Mo(s) 1.19 1.36 -0.68; Mo(s) -1.42 1.66 0.04; Mo(s) 1.84 -1.16 0.04; Mo(s) -3.19 -0.19 -0.67; Mo(s) -2.23 -2.65 0.02"}, "run_times": ["a search for a fragment's poses with the learned potential PET-MAD (87 atoms): 126 s on 16 vCPUs (AMD EPYC).", "relaxations with a learned potential, and not DFT (87 atoms): 5 s on one shared H100.", "rev-vdW-DF2 relaxation of a slab, 3 runs (84 to 87 atoms): 71 to 457 s each on 16 vCPUs (AMD EPYC, Intel Xeon).", "rev-vdW-DF2 single point on a slab, with a search for lower electronic states, 3 runs (84 to 87 atoms): 55 to 929 s each on 16 vCPUs (AMD EPYC, Intel Xeon).", "r²SCAN+rVV10 single point on a slab, with a search for lower electronic states, 2 runs (84 to 87 atoms): 183 to 660 s each on 16 vCPUs (AMD EPYC, Intel Xeon).", "optB88-vdW single point on a slab, with a search for lower electronic states, 2 runs (84 to 87 atoms): 81 to 110 s each on 16 vCPUs (Intel Xeon).", "RPBE single point on a slab, with a search for lower electronic states, 2 runs (84 to 87 atoms): 83 to 168 s each on 16 vCPUs (Intel Xeon).", "rev-vdW-DF2 force constants of an adsorbate by finite differences in the DFT code (87 atoms): 1,265 s on 16 vCPUs (Intel Xeon)."]}